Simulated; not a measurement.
{"formula": "As4Se2S3", "space_group": "C2/c", "property": "phonon spectrum", "method": {"name": "harmonic phonons by finite displacements in r²SCAN+rVV10", "program": "Our DFT code for the forces and phonopy 4.13 for the interpolation, with our own scripts for the force constants and sums", "known_error": "In our tests of r²SCAN, 11 of 136 crystals with a measured structure had an imaginary mode, and in 7 crystals whose lowest mode was at 20i to 73i cm⁻¹, VASP's lay within 9 cm⁻¹ of it."}, "notes": ["The force constants are from frozen waves at 6 distinct wavevectors, on a superlattice that is at least 14 Å across.", "The LO–TO splitting is from Born charges and ε∞ found by perturbation theory in our DFT code with r²SCAN.", "The zone's boundary is listed only where a wave doubles the cell.", "The dispersion's lines are in the reciprocal axes of the conventional cell, and run from Γ up to the wave that doubles the primitive cell. A point with * is interpolated, which is least sure for the lowest branches, and can make a real mode imaginary. At ζ = 0 the longitudinal modes have their shift for that direction.", "A negative frequency is an imaginary one.", "Wavevectors q are in the reciprocal axes of the conventional cell."], "caution": "Some of these results are doubtful; see the notes after them.", "structure": {"cell": {"a": 9.996, "b": 11.161, "c": 8.758, "beta": 109.2}, "sites": [["As", "8f", 0.1029, 0.0693, 0.1504], ["As", "8f", 0.1064, 0.4435, 0.4834], ["Se", "8f", 0.1782, 0.3725, 0.9019], ["S", "4e", 0, 0.3389, 0.25], ["S", "8f", 0.0788, 0.1266, 0.5742]], "relaxed_in": "r²SCAN+rVV10", "starting_structure": "a calculated one from the Alexandria database"}, "values": {"has_imaginary_modes": true, "most_imaginary_frequency_cm-1": -14, "most_imaginary_at": "q = (1, 0, 0)", "highest_frequency_cm-1": 372, "optical_frequencies_at_gamma_cm-1": [-14, 33, 36, 41, 48, 54, 56, 57, 58, 64, 70, 72, 77, 90, 91, 98, 104, 105, 106, 114, 115, 127, 130, 148, 155, 162, 167, 174, 183, 205, 214, 215, 219, 221, 227, 254, 262, 262, 270, 291, 291, 311, 319, 322, 326, 337, 342, 351, 355, 371, 372], "frequencies_at_zone_boundary_cm-1": {"q = (1, 0, 0)": [-14, 14, 27, 30, 31, 38, 44, 50, 53, 58, 59, 60, 61, 68, 76, 81, 83, 84, 98, 101, 108, 112, 115, 116, 125, 130, 148, 154, 164, 164, 170, 187, 206, 214, 215, 219, 220, 230, 256, 263, 265, 269, 286, 289, 312, 319, 324, 325, 334, 343, 351, 357, 371, 372], "q = (0, 0, 1/2)": [-8, -8, 36, 36, 39, 39, 45, 45, 55, 55, 58, 58, 67, 67, 76, 76, 85, 85, 98, 98, 105, 105, 114, 114, 127, 127, 154, 154, 170, 170, 175, 175, 209, 209, 217, 217, 224, 224, 257, 257, 267, 267, 289, 289, 315, 315, 331, 331, 345, 345, 353, 353, 372, 372], "q = (1/2, 1/2, 1/2)": [10, 20, 37, 37, 40, 44, 46, 53, 55, 56, 58, 62, 68, 72, 74, 75, 76, 81, 82, 93, 107, 110, 116, 117, 125, 132, 155, 156, 169, 171, 174, 178, 213, 213, 217, 217, 222, 225, 259, 260, 267, 268, 286, 291, 315, 315, 324, 326, 342, 347, 353, 355, 371, 372], "q = (1/2, 1/2, 0)": [23, 27, 29, 30, 33, 41, 42, 46, 48, 54, 57, 62, 67, 68, 69, 72, 79, 90, 93, 101, 105, 113, 116, 119, 122, 131, 152, 159, 160, 170, 177, 182, 208, 214, 217, 219, 220, 227, 258, 263, 264, 270, 289, 290, 311, 319, 322, 328, 339, 345, 352, 359, 371, 371], "q = (1, 0, 1/2)": [24, 24, 38, 38, 42, 42, 45, 45, 54, 54, 61, 61, 67, 67, 74, 74, 85, 85, 96, 96, 108, 108, 114, 114, 125, 125, 152, 152, 167, 167, 178, 178, 209, 209, 217, 217, 225, 225, 259, 259, 268, 268, 289, 289, 314, 314, 328, 328, 340, 340, 353, 353, 372, 372]}, "dispersion_cm-1": {"(ζ, 0, 0)": {"ζ = 0": [-14, 0, 0, 0, 33, 37, 41, 48, 54, 56, 57, 58, 64, 70, 74, 77, 90, 91, 98, 104, 106, 108, 114, 115, 127, 130, 149, 155, 162, 167, 174, 183, 214, 215, 219, 221, 223, 227, 257, 262, 262, 270, 291, 291, 311, 319, 325, 326, 342, 344, 354, 355, 371, 372], "ζ = 1/2*": [15, 20, 31, 31, 37, 39, 42, 46, 50, 57, 58, 64, 65, 70, 71, 75, 76, 89, 92, 103, 104, 113, 117, 120, 124, 131, 151, 158, 163, 170, 173, 183, 209, 214, 216, 220, 221, 229, 258, 263, 263, 270, 289, 290, 312, 318, 324, 326, 340, 344, 353, 357, 371, 371], "ζ = 1": [-14, 14, 27, 30, 31, 38, 44, 50, 53, 58, 59, 60, 61, 68, 76, 81, 83, 84, 98, 101, 108, 112, 115, 116, 125, 130, 148, 154, 164, 164, 170, 187, 206, 214, 215, 219, 220, 230, 256, 263, 265, 269, 286, 289, 312, 319, 324, 325, 334, 343, 351, 357, 371, 372]}, "(0, ζ, 0)": {"ζ = 0": [-14, 0, 0, 0, 33, 37, 41, 48, 54, 56, 57, 58, 65, 70, 72, 77, 90, 91, 98, 104, 105, 106, 114, 115, 127, 130, 148, 155, 162, 167, 174, 183, 205, 214, 215, 219, 221, 227, 254, 262, 262, 270, 291, 296, 311, 319, 322, 326, 337, 344, 351, 361, 371, 372], "ζ = 1/2*": [-10, -9, 20, 26, 35, 40, 42, 47, 51, 53, 53, 58, 65, 68, 74, 78, 87, 87, 99, 102, 107, 109, 114, 115, 125, 130, 149, 155, 161, 166, 175, 185, 206, 214, 214, 220, 220, 229, 255, 263, 264, 270, 289, 292, 310, 320, 322, 326, 337, 344, 351, 359, 371, 371], "ζ = 1": [-14, 14, 27, 30, 31, 38, 44, 50, 53, 58, 59, 60, 61, 68, 76, 81, 83, 84, 98, 101, 108, 112, 115, 116, 125, 130, 148, 154, 164, 164, 170, 187, 206, 214, 215, 219, 220, 230, 256, 263, 265, 269, 286, 289, 312, 319, 324, 325, 334, 343, 351, 357, 371, 372]}, "(0, 0, ζ)": {"ζ = 0": [-11, 0, 0, 0, 35, 37, 41, 48, 54, 56, 57, 58, 64, 70, 73, 77, 90, 91, 98, 104, 105, 106, 114, 115, 127, 130, 149, 155, 162, 167, 174, 183, 205, 214, 215, 219, 221, 227, 255, 262, 262, 270, 291, 291, 311, 319, 326, 335, 342, 347, 353, 355, 371, 372], "ζ = 1/4*": [-13, 10, 19, 29, 37, 40, 41, 47, 54, 54, 57, 60, 61, 70, 74, 77, 85, 95, 96, 101, 103, 106, 114, 115, 127, 128, 151, 155, 166, 168, 173, 181, 206, 212, 216, 218, 222, 226, 255, 260, 264, 270, 290, 290, 313, 318, 327, 334, 343, 347, 352, 354, 371, 372], "ζ = 7/24*": [-14, 10, 22, 33, 37, 41, 42, 47, 54, 54, 57, 61, 61, 70, 74, 77, 85, 94, 95, 101, 103, 106, 114, 115, 127, 128, 151, 155, 168, 168, 173, 181, 207, 212, 216, 218, 223, 226, 256, 260, 264, 270, 289, 290, 313, 317, 328, 334, 343, 347, 352, 354, 371, 372], "ζ = 1/2": [-8, -8, 36, 36, 39, 39, 45, 45, 55, 55, 58, 58, 67, 67, 76, 76, 85, 85, 98, 98, 105, 105, 114, 114, 127, 127, 154, 154, 170, 170, 175, 175, 209, 209, 217, 217, 224, 224, 257, 257, 267, 267, 289, 289, 315, 315, 331, 331, 345, 345, 353, 353, 372, 372]}}, "density_of_states": {"bin_width_cm-1": 20, "percent_of_modes": [2, 7, 11, 9, 6, 8, 4, 4, 6, 1, 7, 4, 2, 5, 4, 4, 5, 7, 4], "percent_imaginary": 0.4}, "mean_frequency_cm-1": null, "zero_point_energy_meV_per_atom": null, "vibrational_entropy_J_per_K_mol_atoms": null, "isochoric_heat_capacity_J_per_K_mol_atoms": null}, "ground_state": {"method": "r²SCAN+rVV10", "program": "our DFT code", "energy_above_hull_meV_per_atom": 93, "magnetic_order": "none"}, "notes_on_the_results": {"notes": ["There are imaginary modes at 3 of the 6 wavevectors that were calculated. The lowest calculated mode is 14i cm⁻¹ at the zone-boundary point q = (1, 0, 0). It has 51% of its kinetic energy on As, 38% on Se and 10% on S. Se moves furthest. So the crystal would probably distort at 0 K, unless zero-point motion prevents it. Heat can make such a structure stable, which harmonic phonons can't show.", "The optical frequencies at Γ are without the shift of the longitudinal modes, which takes none above the highest.", "The sums over the modes don't count as values, since they need every mode to be real. With every imaginary mode, which is 0.4% of all, taken as a real one of the same size, the sums over the zone give a mean frequency of 170 cm⁻¹, a zero-point energy of 31.6 meV per atom, and at 298 K an entropy of 38.0 and a heat capacity of 23.1 J/(K·mol of atoms). The lowest gap in the spectrum runs from 132 to 148 cm⁻¹.", "The remaining notes are on the crystal's structure and ground state.", "At its size, the gap in r²SCAN+rVV10 is typically 20 to 40% too narrow, by our tests, and can be under half the real one."]}, "run_times": {"this_property": ["Our DFT code, r²SCAN+rVV10 single point, 125 runs: from 24 s (18 atoms, 128 k-points) to 3.9 min (36 atoms, 64 k-points) on 16 vCPUs, summing to 3.2 h.", "Our DFT code, r²SCAN DFPT permittivity and Born charges with their ground state (18 atoms, 45 k-points, further k-points of its own for the field's response): 8 s on one H100 GPU.", "phonopy, phonon spectrum and thermal properties from given force constants (18 atoms): 4 s on 4 vCPUs (AMD EPYC).", "phonopy, phonon density of states from given force constants (18 atoms): 2 s on 4 vCPUs (AMD EPYC).", "phonopy, phonon dispersion from given force constants (18 atoms): 1 s on 4 vCPUs (AMD EPYC).", "Together these used 50 vCPU-hours and 8 s of an H100."]}}